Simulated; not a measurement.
{"reaction": "BCl2(OPh) → BCl2 + OPh", "what": "Loss of OPh from dichloro(phenoxy)borane as a radical, in the gas", "ligands": {"OPh": "phenoxo"}, "about": "Each species is calculated as one uncharged molecule in vacuum, in its lowest form found, whatever its form in a real solid, liquid or vapour. Molecules are chosen to fill series, and some have never been made.", "series": ["Loss of OPh from MCl2(OPh) as a radical, in the gas", "Loss of X from BCl2X as a radical, in the gas"], "method": {"program": "The DFT code, in Gaussian basis sets, with all electrons and scalar relativity (X2C).", "structures": "Shapes, conformers and spins were searched with the learned potential OrbMol-v2. The lowest few of each spin were then relaxed in PBE0-D3(BJ), which also gave the harmonic vibrations. That used x2c-TZVPPall on C and H, and the energies' basis on other atoms.", "energies": "Single points on those structures, each with a search for lower electronic states, in x2c-TZVPPall (quadruple zeta from K on) with added diffuse functions, and with no counterpoise correction. Open shells are unrestricted, and so is a singlet where that lowers it. Each species has the spin that is lowest in ωB97M-V, which is the main method. ωB97M(2) is a double hybrid.", "CCSD(T)": "On restricted Hartree–Fock orbitals, in x2c-TZVPPall, plus MP2's change on going to x2c-QZVPPall with added diffuse functions. Hf to Hg instead have cc-pwCVTZ-PP and cc-pwCVQZ-PP, with core potentials. The valence is correlated, with any shells just under it, and the rest is frozen. It isn't extrapolated to a complete basis.", "thermal_terms": "An ideal gas at 1 bar, of rigid rotors with PBE0-D3(BJ)'s unscaled harmonic vibrations. The entropy of modes under about 100 cm⁻¹ is damped by Grimme's formula. Only one conformer counts, so entropies and free energies of floppy molecules are rough. All the methods share these terms, and the spin–orbit shift.", "charges_and_bond_orders": "Intrinsic charges and spin populations come from the DFT code's own form of intrinsic atomic orbitals, and bond orders are Wiberg–Mayer indices in similar orbitals.", "spin_orbit_coupling": "Only degenerate radicals' first-order lowering is counted, from their PBE0 orbitals, or for a free atom from the DFT code's built-in PBE atom."}, "check_against_measurements": "This reaction counts as unchecked, as the check had too few cases like it. On 36 measured main-group bond enthalpies (nearly all to H, halogens or alkyls, and none of them to Ga or In), ωB97M-V is off by a mean of 10 kJ/mol (3.1%), and passes the marks that were set beforehand.", "check_of_the_search": "Of 139 random reactions that were searched again, with 2.5 times the effort and other random starts, 0 of 263 species and 2 of 32 saddles came out over 4 kJ/mol lower. The largest fall in a barrier was 41 kJ/mol (13%). The reaction enthalpies moved by a mean of 0.1 kJ/mol (0.04%). That leaves out 1 whose repeat hadn't ended.", "products_less_reactants": {"enthalpy_at_298_K_kJ_per_mol": {"ωB97M-V": 488.5, "PBE0-D3(BJ)": 463.2, "r²SCAN-D4": 446.3, "ωB97M(2)": 488.2, "CCSD(T)": 480.8}, "agreement": "The 5 values agree on its sign. They span 42 kJ/mol, or 9% of ωB97M-V's.", "its_parts_kJ_per_mol": {"ωB97M-V electronic energy": 502.6, "spin–orbit shift": 0.0, "PBE0-D3(BJ) zero-point energy": -15.8, "heating to 298 K": 1.8}, "PBE0-D3(BJ)_entropy_at_298_K_J_per_mol_K": 178, "ωB97M-V_Gibbs_energy_at_1_bar_kJ_per_mol": {"298 K": 435, "500 K": 397, "700 K": 359}, "D3(BJ)_dispersion's_part_of_PBE0's_value_kJ_per_mol": 10.7}, "the_broken_bond_in_PBE0-D3(BJ)": {"ligand": "OPh", "distances_Å": {"B–O": 1.341}, "bond_order": 1.16, "relaxed_force_constant_N_per_m": 649, "ligand's_intrinsic_charge_e": -0.16, "ligand's_Bader_charge_e": -0.77, "electronic_energy_to_part_the_unrelaxed_fragments_kJ_per_mol": 517, "their_relaxation_afterwards_kJ_per_mol": {"the rest": -4, "the ligand": -37}}, "ceilings_on_the_rate": {"method": "A rough ceiling, as no path was searched: the equilibrium constant, times the rate at which the two products would rejoin if every collision of hard spheres 5 Å across did so, and at most kT/h. A barrier to rejoining, a change of spin or the need to line up makes the real rate lower, perhaps by powers of ten. It's the forward rate alone, in the high-pressure limit, so a small molecule at a reactor's pressure can be far slower, and a surface far faster. The rates aren't checked against measurements, and an error of 10 kJ/mol changes one 8-fold at 300 °C. The methods share their entropies, whose error can be tenfold too, and isn't in the spread.", "200 °C": {"log10_of_the_rate_per_s": {"ωB97M-V": -34.6, "PBE0-D3(BJ)": -31.8, "r²SCAN-D4": -30.0, "ωB97M(2)": -34.6, "CCSD(T)": -33.8}, "spread_across_methods_in_powers_of_ten": 4.7, "in_ωB97M-V": {"set_by": "the products' parting", "ΔH_kJ_per_mol": 488, "log10_of_the_prefactor_of_exp(−ΔH/RT)_per_s": 19.2}}, "300 °C": {"log10_of_the_rate_per_s": {"ωB97M-V": -25.2, "PBE0-D3(BJ)": -22.9, "r²SCAN-D4": -21.3, "ωB97M(2)": -25.1, "CCSD(T)": -24.5}, "spread_across_methods_in_powers_of_ten": 3.8, "in_ωB97M-V": {"set_by": "the products' parting", "ΔH_kJ_per_mol": 487, "log10_of_the_prefactor_of_exp(−ΔH/RT)_per_s": 19.2}}, "400 °C": {"log10_of_the_rate_per_s": {"ωB97M-V": -18.5, "PBE0-D3(BJ)": -16.6, "r²SCAN-D4": -15.3, "ωB97M(2)": -18.5, "CCSD(T)": -17.9}, "spread_across_methods_in_powers_of_ten": 3.3, "in_ωB97M-V": {"set_by": "the products' parting", "ΔH_kJ_per_mol": 486, "log10_of_the_prefactor_of_exp(−ΔH/RT)_per_s": 19.2}}}, "species": [{"species": "BCl2(OPh)", "name": "dichloro(phenoxy)borane", "formula": "C6H5BCl2O", "spin": "singlet", "starts_relaxed": {"by the learned potential": 32, "by DFT, until clearly higher": 1}, "in_PBE0-D3(BJ)": {"bonds_to_the_centre": [{"ligand": "Cl", "count": 2, "distances_Å": {"B–Cl": 1.749}, "bond_order": 1.16, "relaxed_force_constant_N_per_m": 355, "ligand's_intrinsic_charge_e": -0.09}, {"ligand": "OPh", "count": 1, "distances_Å": {"B–O": 1.341}, "bond_order": 1.16, "relaxed_force_constant_N_per_m": 649, "ligand's_intrinsic_charge_e": -0.16}], "angles_degrees": {"Cl–B–Cl": [120], "Cl–B–O": [118, 123]}, "centre's_charge_e": {"intrinsic": 0.35, "Bader": 2.19}, "dipole_moment_D": 2.17, "highest_filled_level_eV": -7.41, "orbital_gap_eV": 6.64, "zero_point_energy_kJ_per_mol": 269.0, "entropy_at_298_K_J_per_mol_K": 402, "strongest_harmonic_infrared_bands_[cm⁻¹,km/mol]": [[714, 32], [995, 425], [1382, 864], [1537, 110], [1666, 45]], "atoms_Å": "B 0.000 0.000 0.000; Cl 1.273 0.970 -0.704; Cl 0.253 -0.779 1.549; C -2.368 -2.162 -0.661; C -3.495 -2.873 -0.279; C -4.483 -2.266 0.482; C -4.343 -0.939 0.861; C -3.221 -0.217 0.485; C -2.244 -0.841 -0.268; O -1.147 -0.115 -0.686; H -1.588 -2.618 -1.257; H -3.599 -3.908 -0.579; H -5.361 -2.825 0.778; H -5.111 -0.458 1.454; H -3.096 0.820 0.769"}}, {"species": "BCl2", "name": "boron dichloride", "formula": "BCl2", "spin": "doublet", "⟨S²⟩_in_ωB97M-V": 0.752, "starts_relaxed": {"by the learned potential": 8, "by DFT, until clearly higher": 3}, "in_PBE0-D3(BJ)": {"bonds_to_the_centre": [{"ligand": "Cl", "count": 2, "distances_Å": {"B–Cl": 1.719}, "bond_order": 1.35, "relaxed_force_constant_N_per_m": 373, "ligand's_intrinsic_charge_e": -0.01}], "angles_degrees": {"Cl–B–Cl": [125]}, "centre's_charge_e": {"intrinsic": 0.02, "Bader": 1.42}, "centre's_intrinsic_spin_population": 0.88, "dipole_moment_D": 0.28, "highest_filled_level_eV": -6.45, "orbital_gap_eV": 4.4, "zero_point_energy_kJ_per_mol": 11.9, "entropy_at_298_K_J_per_mol_K": 270, "strongest_harmonic_infrared_bands_[cm⁻¹,km/mol]": [[282, 1], [703, 19], [1008, 388]], "atoms_Å": "B 0.000 0.000 0.000; Cl -1.614 -0.338 0.486; Cl 0.955 -0.980 -1.041"}}, {"species": "OPh", "name": "phenoxyl radical", "formula": "C6H5O", "smiles": "[O]c1ccccc1", "spin": "doublet", "⟨S²⟩_in_ωB97M-V": 0.799}], "run_times": ["search over shapes, conformers and spins, with the learned potential OrbMol-v2, 3 runs (3 to 15 atoms): 9 to 103 s each on 4 vCPUs (AMD EPYC, Intel Xeon).", "PBE0-D3(BJ) relaxations and vibrations, in the DFT code (15 atoms): 123 s on 8 vCPUs (AMD EPYC).", "single points in four functionals, with PBE0's charges and bond orders, in the DFT code (15 atoms): 94 s on 8 vCPUs (AMD EPYC).", "PBE0-D3(BJ) relaxations and vibrations, in the DFT code, 2 runs (3 to 12 atoms): 58 to 124 s each on 4 vCPUs (AMD EPYC, Intel Xeon).", "single points in four functionals, with PBE0's charges and bond orders, in the DFT code, 2 runs (3 to 12 atoms): 13 to 112 s each on 4 vCPUs (AMD EPYC).", "CCSD(T) in a triple-zeta basis, and MP2 in a quadruple-zeta one, in the DFT code, 2 runs (12 to 15 atoms): 214 to 356 s each on 16 vCPUs (AMD EPYC).", "CCSD(T) in a triple-zeta basis, and MP2 in a quadruple-zeta one, in the DFT code (3 atoms): 8 s on 4 vCPUs (AMD EPYC).", "PBE0-D3(BJ) single points of the two unrelaxed fragments, in the DFT code (12 atoms): 9 s on 4 vCPUs (AMD EPYC)."]}